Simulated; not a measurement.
{"material": "amorphous Ti₅₉Ta₃₃Ni₈", "nominal_atomic_percent": {"Ni": 8.0, "Ta": 33.0, "Ti": 59.0}, "how_its_cells_were_made": "The learned potential PET-MAD-S 1.6 cooled 6 melts of about 100 atoms (starting temperature 1900 to 2300 K) at 15 to 54 K/ps, with its pressure corrected to DFT's, to 45% of their starting temperature, and then to 300 K in a few ps. VASP, in r²SCAN at one k-point, without spin, then relaxed each glass's atoms and volume at 0 K. So fast a quench leaves more disorder than a real glass has, and the composition may really crystallise or unmix.", "cell": "Number 1 of 5. One cell's values scatter about the glass's.", "atoms_in_the_cell": {"Ni": 8, "Ta": 32, "Ti": 58}, "structure": {"method": "A learned potential's quench, relaxed in r²SCAN by VASP.", "cubic_cell_side_angstrom": 11.874, "positions_angstrom": {"Ni": [[4.3, 2.33, 10.05], [7.03, 6.86, 8.07], [0.06, 5.62, 2.16], [11.25, 2.5, 6.67], [9.22, 10.13, 2.04], [5.63, 1.34, 0.19], [3.36, 0.04, 11.22], [7.5, 5.08, 9.85]], "Ta": [[1.01, 5.11, 7.06], [0.61, 10.05, 7.94], [2.53, 4.81, 10.07], [5.75, 1.83, 7.69], [0.87, 3.01, 2.46], [4.42, 5.63, 3.78], [3.63, 4.64, 6.31], [3.49, 3.07, 3.6], [11.53, 10.82, 3.12], [10.99, 1.51, 10.98], [7.77, 11.6, 7.86], [5.91, 3.19, 5.17], [5.1, 10.89, 7.37], [2.18, 0.59, 3.39], [9.38, 1.97, 8.58], [0.35, 4.16, 11.8], [8.42, 9.53, 10.86], [5.89, 3.73, 2.24], [4.12, 8.55, 1.9], [6.61, 0.25, 5.37], [6.45, 9.94, 3.09], [11.28, 7.43, 7.4], [11.06, 1.47, 4.11], [11.51, 6.96, 4.61], [10.84, 4.23, 4.53], [10.16, 6.46, 0.04], [7.36, 11.6, 1.24], [8.77, 6.79, 5.97], [1.84, 7.59, 8.97], [9.44, 6.32, 2.85], [6.88, 7.19, 3.78], [1.86, 2.01, 10.56]], "Ti": [[0.88, 0.52, 1.02], [5.95, 6.17, 6.13], [7.82, 2.41, 0.55], [2.69, 2.75, 7.98], [3.9, 1.24, 5.79], [1.86, 9.67, 0.77], [4.39, 8.16, 4.7], [6.53, 9.15, 8.9], [8.32, 0.42, 10.68], [7.47, 4.22, 7.46], [2.07, 7.29, 5.93], [6.6, 7.1, 10.75], [10.29, 11.81, 6.52], [8.65, 2.27, 5.96], [10.0, 3.74, 1.7], [1.17, 6.98, 11.83], [4.26, 10.8, 4.46], [1.69, 5.12, 4.21], [5.78, 9.62, 11.82], [9.93, 0.93, 1.64], [9.2, 9.19, 7.41], [9.09, 7.0, 9.26], [11.3, 8.56, 10.22], [5.45, 1.05, 3.06], [2.99, 4.99, 1.31], [5.14, 4.68, 8.72], [0.02, 3.37, 9.1], [1.91, 7.21, 2.64], [11.26, 8.29, 1.9], [8.91, 11.49, 4.11], [10.24, 10.94, 9.25], [3.08, 0.17, 8.5], [1.36, 2.73, 5.41], [7.83, 5.2, 0.75], [9.17, 8.83, 4.18], [10.71, 10.63, 0.22], [11.63, 5.9, 9.7], [3.68, 9.58, 9.88], [11.6, 9.52, 5.46], [4.33, 7.35, 8.1], [4.09, 11.28, 1.52], [2.95, 9.52, 6.8], [1.07, 10.99, 10.4], [3.87, 6.99, 11.08], [0.41, 0.92, 8.34], [1.36, 11.81, 5.88], [6.86, 2.67, 9.9], [5.21, 4.41, 11.45], [6.8, 9.06, 5.95], [9.54, 3.96, 10.58], [7.97, 4.63, 4.38], [5.58, 11.77, 10.0], [5.65, 6.49, 1.39], [10.05, 4.71, 7.44], [2.06, 9.6, 3.64], [8.16, 2.16, 3.29], [3.46, 2.22, 0.95], [8.04, 8.19, 1.31]]}}, "density": {"method": "The volume that VASP's r²SCAN gave after the learned potential's quench.", "known_error": "Against 31 measured amorphous metals it was 3% high on average, and its root-mean-square error in a change was 9%.", "g_per_cm3": 8.96}, "resistivity": {"method": "Calculated by the Kubo–Greenwood formula, in r²SCAN without spin, by our plane-wave PAW DFT code, at 500 eV on a shifted 3×3×3 mesh. The formula's delta function is broadened to a half-width of 0.1 eV at 1/e of its height. The conductivity is averaged over the axes. The structure is VASP's relaxed one, with no thermal motion, so the temperature enters only by the Fermi function. Spin–orbit coupling, localisation beyond the cell, and a real sample's impurities, voids and surfaces are left out.", "known_error": "It narrowly missed our bar on 93 measured amorphous metals with under 40% of Mn, Fe and Co. It was about 10% low on average, and the root-mean-square error of the logarithm was 26% (32% among films), against 53% for one constant. By a split made afterwards, the 71 that are based on transition metals give 21% against 28%, with 83% of clearly different pairs in the right order, where our bar is 85%. All ten that measure over 300 µΩ cm came out at 0.4 to 0.7 of that. Only one of the 93 held nitrogen, and none was a boride or phosphide of an early transition metal.", "cautions": ["Some of these results are doubtful; see the notes after them."], "at_300_k_microohm_cm": 159.0, "at_other_broadenings_microohm_cm": {"0.05 eV": 157.0, "0.2 eV": 157.0, "0.4 eV": 149.0}, "notes_on_the_results": {"cautions": ["In this cell, Bragg reflections are stronger than in most of our glasses, and such partial order can lower the resistivity.", "Among the checked alloys that were calculated at 100 to 200 µΩ cm, one constant did as well as this method (22%), so a small difference from another such alloy may not be real."]}}, "density_of_states": {"method": "Our sums over the same levels, in r²SCAN without spin, by our plane-wave PAW DFT code, each broadened by exp(−x²/s²) with s = 0.15 eV, and counting both spins.", "known_error": "It wasn't checked against measurements. A measured Sommerfeld coefficient is larger than the bare one, by the electrons' coupling to vibrations and spins.", "at_the_fermi_level_per_ev_and_atom": 1.1}, "run_times": ["r²SCAN ground state and Kubo–Greenwood sums in our DFT code (98 atoms): 348 s on 16 vCPUs (AMD EPYC)."]}